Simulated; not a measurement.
{"formula": "Rb3Ag2FeCl9", "space_group": "P-3m1", "property": "relaxed structure and formation energy", "method": {"name": "r²SCAN+U+rVV10 (U = 2.5 eV on Fe)", "program": "dft", "known_error": "On oxides and halides with a U in our tests, it missed measured formation enthalpies by 0.03 eV per atom and volumes by 2% on average. Its competing phases and elements may have used any of our builds. Put on one zero, their energies agreed within 0.13 meV per atom in nine of ten, but about one magnetic run in fifty ended in another state."}, "notes": ["A learned potential took the relaxation's first steps, and DFT finished it. No distortion of lower symmetry was looked for, except any that an order of spins or orbitals brings, so the crystal may be unstable against one.", "The hull is built from a list of measured and predicted phases of these elements, in the same method. Most of those were relaxed by a learned potential and then loosely by DFT, which in a few left the potential's cell as it was.", "The energies of the metals with a U, and of O₂, F₂ and Cl₂, each have a shift that is fitted to measured formation enthalpies.", "The states at the Fermi level are averaged over about 0.1 eV.", "A label such as Rb1 counts that element's sites, in the structure's order.", "The formation energy is relative to bcc Rb, fcc Ag, Fe's fitted energy and Cl₂'s fitted energy.", "Our list of phases has no other structure of this formula, so none was compared.", "r²SCAN+U+rVV10 can choose the wrong magnetic order, or give one to a crystal that really has none."], "caution": "Some of these results are doubtful; see the notes after them.", "structure": {"cell": {"a": 7.122, "c": 8.756}, "sites": [["Rb", "1a", 0, 0, 0], ["Rb", "2d", "1/3", "2/3", 0.322], ["Ag", "2d", "1/3", "2/3", 0.8308], ["Fe", "1b", 0, 0, 0.5], ["Cl", "3e", 0.5, 0, 0], ["Cl", "6i", 0.1589, 0.8411, 0.6566]], "relaxed_in": "r²SCAN+U+rVV10 (U = 2.5 eV on Fe)", "before_relaxation": {"source": "a calculated one from the Alexandria database", "space_group": "P-3m1", "cell": {"a": 7.26, "c": 8.915}, "sites": [["Rb", "1a", 0, 0, 0], ["Rb", "2d", "1/3", "2/3", 0.3177], ["Ag", "2d", "1/3", "2/3", 0.8297], ["Fe", "1b", 0, 0, 0.5], ["Cl", "3e", 0.5, 0, 0], ["Cl", "6i", 0.1569, 0.8431, 0.6544]]}}, "values": {"formation_energy_eV_per_atom": -1.431, "energy_above_hull_meV_per_atom": 11, "band_gap_eV": 0.0, "states_at_fermi_level_per_eV_per_atom": 0.11, "unenhanced_sommerfeld_coefficient_mJ_per_K2_per_mol_of_atoms": 0.26, "density_g_per_cm3": 3.66, "volume_Å3_per_atom": 25.65, "magnetic_order": "ferromagnetic", "kind_of_order_is_decided_in_this_method": true, "net_moment_μB_per_formula_unit": 4.0, "dimensions_of_bonding": 3, "is_polar": false, "nearest_neighbours_Å": {"Fe–Cl": 2.39, "Ag–Cl": 2.53, "Rb–Cl": 3.49}, "neighbours": {"Rb1": "12 Cl (6 at 3.56 and 6 at 3.59 Å) [RbCl₁₂ cuboctahedron]", "Rb2": "12 Cl (3 at 3.49, 6 at 3.57 and 3 at 3.64 Å) [RbCl₁₂ cuboctahedron]", "Ag": "6 Cl (3 at 2.53 and 3 at 2.64 Å) [AgCl₆ octahedron]", "Fe": "6 Cl at 2.39 Å [FeCl₆ octahedron]", "Cl1": "2 Ag at 2.53 Å (180° apart) and 4 Rb (2 at 3.49 and 2 at 3.56 Å)", "Cl2": "1 Fe at 2.39 Å, 1 Ag at 2.64 Å (Fe–Cl–Ag 180°) and 4 Rb (2 at 3.57, 1 at 3.59 and 1 at 3.64 Å)"}, "lowest_mixture_of_other_formulas": [{"formula": "Rb2AgFeCl6", "space_group": "I4/m", "share_of_atoms": 0.667, "formation_energy_eV_per_atom": -1.513, "structure_is_from": "our own calculations"}, {"formula": "RbAgCl3", "space_group": "Pm-3m", "share_of_atoms": 0.333, "formation_energy_eV_per_atom": -1.298, "structure_is_from": "the Materials Project"}], "energy_above_that_mixture_meV_per_atom": 11}, "notes_on_the_results": {"notes": ["Through its 6 Cl, Ag shares corners with 3 Ag (Ag–Cl–Ag 180°) and 3 Fe. Through its 6 Cl, Fe shares corners with 6 Ag. That count leaves out Rb.", "The Fe ions lie on a symmetry axis and, by a rough count from the net moment, may have their d level partly filled. Uniform strains that split it led to no clearly lower state, but no run started from a Jahn–Teller distortion that alternates from ion to ion. So r²SCAN+U+rVV10 could have missed a gap that needs such a distortion, or an order of the orbitals or charges.", "Occupations of the d shells' natural orbitals, out of 1 for each spin, with U = 2.5 eV on Fe: Fe, majority 1.00 × 3, 0.99 × 2 and minority 0.38 × 2, 0.07 × 3.", "The electrons with a U may settle in several states, and this is the lowest that a search found in this cell.", "It has no gap, as the valence and conduction bands overlap, by at least 0.69 eV.", "The crystal comes out as a metal with its U, which suits insulators: a U favours moments, and an order of charges or orbitals that would open a gap can be missed."]}, "run_times": {"relaxation_and_ground_state": ["The learned potential PET-OMat, first guess at the structure, which DFT may not use (15 atoms): 9 s on 4 vCPUs (AMD EPYC).", "r²SCAN+U+rVV10 single point, 15 runs (15 atoms): from 7 s (18 k-points, spin-polarised, light settings) to 32 s (36 k-points, spin-polarised) on 4 vCPUs, summing to 4.5 min.", "r²SCAN+U+rVV10 single point, 13 runs (spin-polarised): from 10 s (15 atoms, 100 k-points, light settings) to 63 s (30 atoms, 144 k-points) on 16 vCPUs, summing to 5.7 min.", "r²SCAN+U+rVV10 search for the lowest filling of the orbitals, 2 runs (15 atoms, 9 k-points, spin-polarised, light settings): 12 to 26 s each on 4 vCPUs.", "r²SCAN+U+rVV10 relaxation, 2 runs (spin-polarised): 14 s (15 atoms, 135 k-points, 6 steps) and 2.9 min (30 atoms, 144 k-points, 5 steps) on 16 vCPUs.", "r²SCAN+U+rVV10 single point with band energies, 4 runs (15 atoms, 288 k-points, spin-polarised): from 13 s (bands at 6 k-points) to 44 s (bands at 74 k-points) on 16 vCPUs, summing to 99 s.", "Together these used 3.2 vCPU-hours."]}}